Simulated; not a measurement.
{"formula": "Zn2PAt", "space_group": "I-42d", "property": "orbital make-up of the electronic states", "method": {"name": "r²SCAN+rVV10, with Löwdin's projections of the states", "program": "our DFT code", "known_error": "In our tests on 61 crystals, our DFT code and VASP agreed within 0.05 eV on a centre and 1 point on a share nine times in ten, but another choice of orbitals often changes a share by 10 to 60% of itself, and typically moves a centre by 0.1 eV, or by 0.3 for an early metal's d and 0.7 for a metal's p."}, "notes": ["Our DFT code projects the states on free atoms' orbitals, made orthogonal by Löwdin's method, and our own script averages over energy, so counts and shares are approximate.", "A shell's centre is the mean energy of the middle 80% of its filled states, over all its element's atoms, and its marks are the means around their 10% and 90% points. Its count includes its share of the bonds, so a formally empty shell has one too.", "In our tests against measurement (in arXiv:1505.05245 and arXiv:2007.11150), r²SCAN put the d states of Zn and Cd 1.6 to 3.2 eV too high.", "Energies are from the valence-band top, and states are counted down to −17 eV. A shell may have gaps between its marks, so its centre is a mean and needn't be a level. Weight in a distant band can pull a mark far out, and the centre too.", "The shares of the highest filled and the lowest empty state are means over any states that are degenerate with them. Those within 0.3 eV can differ, since a flatter band nearby can outweigh that state.", "These states are calculated without spin–orbit coupling, which would split At 6p.", "The remaining notes are on the crystal's structure and ground state.", "Nearly all the compounds of At from which the hull is built are copies of like elements' compounds, so a missing competing phase is likelier than usual.", "Spin–orbit coupling, left out unless a result names it, is strong in At. In our r²SCAN tests it raised four astatides' formation energies by 0.2 eV per At atom, lowered KAtF₄'s by as much, and narrowed the astatides' gaps by up to 0.9 eV.", "The gap in r²SCAN+rVV10 is typically 20 to 30% too narrow, by our tests.", "With spin–orbit coupling a gap in r²SCAN+rVV10 is usually too narrow, so it needn't be nearer the real one than the gap without."], "caution": "Some of these results are doubtful; see the notes after them.", "values": {"filled_shells": {"Zn 3d": {"electrons_per_atom": 10.0, "centre_eV": -6.66, "lower_mark_eV": -6.9, "upper_mark_eV": -6.3}, "P 3p": {"electrons_per_atom": 4.7, "centre_eV": -2.2, "lower_mark_eV": -5.5, "upper_mark_eV": -0.6}, "At 6p": {"electrons_per_atom": 5.6, "centre_eV": -2.56, "lower_mark_eV": -4.7, "upper_mark_eV": -1.0}}, "shares_within_0.3_eV_of_the_valence_band_top_percent": {"P 3p": 54, "At 6p": 36, "Zn 3d": 5, "the rest": 5}, "shares_within_0.3_eV_of_the_conduction_band_bottom_percent": {"P 3p": 5, "At 6p": 3, "Zn 3d": 1, "the rest": 91}, "shares_of_the_highest_filled_state_percent": {"P 3p": 53, "At 6p": 38, "Zn 3d": 5, "the rest": 5}, "shares_of_the_lowest_empty_state_percent": {"Zn 3d": 1, "the rest": 99}}, "structure": {"cell": {"a": 6.008, "c": 11.649}, "sites": [["Zn", "8d", 0.1526, 0.25, 0.125], ["P", "4a", 0, 0, 0], ["At", "4b", 0, 0, 0.5]], "relaxed_in": "r²SCAN+rVV10", "starting_structure": "a guess, made by putting other elements into another crystal's structure, with its cell estimated from like compounds, by learned potentials and a fit to DFT's volumes"}, "ground_state": {"method": "r²SCAN+rVV10", "program": "our DFT code", "energy_above_hull_meV_per_atom": 0, "magnetic_order": "none"}, "notes_on_the_results": {"notes": ["The rest of the states lies in shells that aren't named, such as most elements' outer s, or in no orbital, as between the atoms. At the conduction-band bottom it is so large that the named shells are a poor description. Most metals' empty p shells aren't projected on, so their neighbours' counts and shares take in part of that weight."]}, "run_times": {"this_property": ["Our DFT code, r²SCAN+rVV10 single point with density of states (8 atoms, 5×5×5 k-mesh, 11×11×11 k-mesh for the density of states): 28 s on 16 vCPUs (Intel Xeon)."]}}